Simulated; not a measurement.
{"formula": "Ba3Mn2V4O14F2", "space_group": "C2/m", "property": "orbital make-up of the electronic states", "method": {"name": "r²SCAN+U (U = 1.7 eV on Mn and 1 eV on V), with Löwdin's projections of the states", "program": "our DFT code", "known_error": "In our tests on eleven compounds of Cr to Ni, VASP's U, which acts on other orbitals than our DFT code's, gave the d states 1 to 9 points more of the valence edge, in one made the lowest empty state another band's, and moved the d states' centre up by up to 0.4 eV and the anion's p down by up to 0.6 in the five where those were compared, while another choice of orbitals often changes a share by 10 to 60% of itself."}, "notes": ["Our DFT code projects the states on free atoms' orbitals, made orthogonal by Löwdin's method, and our own script averages over energy, so counts and shares are approximate.", "A shell's centre is the mean energy of the middle 80% of its filled states, over all its element's atoms, and its marks are the means around their 10% and 90% points. Its count includes its share of the bonds, so a formally empty shell has one too.", "What a shell has below the lowest energy that is counted, as in the 2s bands of N, O and F, is left out, so its count can be short.", "Energies are from the valence-band top, and states are counted down to −12 eV, or −17 for Ba 5p. A shell may have gaps between its marks, so its centre is a mean and needn't be a level. Weight in a distant band can pull a mark far out, and the centre too.", "The U lowers the filled states of the shell that it acts on and raises the empty ones, so these figures depend on its size.", "The shares of the highest filled and the lowest empty state are means over any states that are degenerate with them. Those within 0.3 eV can differ, since a flatter band nearby can outweigh that state.", "The rest of the states lies in shells that aren't named, such as most elements' outer s, or in no orbital, as between the atoms. Most metals' empty p shells aren't projected on, so their neighbours' counts and shares take in part of that weight.", "The empty d shell of Ba is projected on for the shares, and not for the counts.", "The d shell of Ba is wide enough to take in part of the neighbours' states, so its weight in the filled states can be too high.", "These states are calculated without spin–orbit coupling, which would split Ba 5p.", "The remaining notes are on the crystal's structure and ground state.", "In our tests on oxides of divalent Mn or Ni, the gap in r²SCAN with a U was mostly too narrow, by up to 1.8 eV.", "r²SCAN+U can choose the wrong magnetic order, or give one to a crystal that really has none."], "structure": {"cell": {"a": 14.394, "b": 5.51, "c": 9.628, "beta": 107.06}, "sites": [["Ba", "2a", 0, 0, 0], ["Ba", "4i", 0.3941, 0, 0.6359], ["Mn", "4i", 0.1003, 0, 0.6603], ["V", "4i", 0.2376, 0, 0.2795], ["V", "4i", 0.3699, 0, 0.0892], ["O", "4i", 0.1208, 0, 0.2778], ["O", "4i", 0.2457, 0, 0.0964], ["O", "4i", 0.3869, 0, 0.925], ["O", "8j", 0.0729, 0.256, 0.8151], ["O", "8j", 0.2074, 0.2516, 0.6293], ["F", "4h", 0, 0.231, 0.5]], "relaxed_in": "r²SCAN+U (U = 1.7 eV on Mn and 1 eV on V)", "starting_structure": "a calculated one from the Open Quantum Materials Database"}, "values": {"filled_shells": {"Ba 5p": {"electrons_per_atom": 5.9, "centre_eV": -10.68, "lower_mark_eV": -10.8, "upper_mark_eV": -9.7}, "Mn 3d": {"electrons_per_atom": 5.1, "centre_eV": -1.82, "lower_mark_eV": -4.4, "upper_mark_eV": -0.2}, "V 3d": {"electrons_per_atom": 3.0, "centre_eV": -3.77, "lower_mark_eV": -4.6, "upper_mark_eV": -2.4}, "O 2p": {"electrons_per_atom": 4.9, "centre_eV": -2.8, "lower_mark_eV": -4.4, "upper_mark_eV": -1.3}, "F 2p": {"electrons_per_atom": 5.8, "centre_eV": -3.75, "lower_mark_eV": -4.8, "upper_mark_eV": -2.2}}, "shares_within_0.3_eV_of_the_valence_band_top_percent": {"Mn 3d": 54, "O 2p": 30, "V 3d": 11, "F 2p": 1, "Ba 5d": 1, "the rest": 5}, "shares_within_0.3_eV_of_the_conduction_band_bottom_percent": {"V 3d": 71, "O 2p": 21, "Mn 3d": 2, "Ba 5d": 1, "the rest": 5}, "shares_of_the_highest_filled_state_percent": {"Mn 3d": 53, "O 2p": 32, "V 3d": 9, "the rest": 5}, "shares_of_the_lowest_empty_state_percent": {"V 3d": 70, "O 2p": 20, "Ba 5d": 2, "Mn 3d": 1, "the rest": 8}}, "ground_state": {"method": "r²SCAN+U", "program": "our DFT code", "energy_above_hull_meV_per_atom": 0, "magnetic_order": "antiferromagnetic"}, "notes_on_the_results": {"notes": ["The highest energy at which Ba 5p holds most of the states is −10.43 eV, and the next band begins 5.30 eV above that."]}, "run_times": {"this_property": ["Our DFT code, r²SCAN+U single point with density of states, 2 runs (50 atoms, 36 k-points, 288-point k-mesh for the density of states, spin-polarised): 7.8 to 8.2 min each on 16 vCPUs (AMD EPYC).", "Of these, the runs added for the analysis of the shells (methods run: r²SCAN+U) used 2.2 vCPU-hours.", "Of these, the runs added for the analysis of the band edges (methods run: r²SCAN+U) used 2.1 vCPU-hours.", "A calculation may also rest on runs that weren't added for it."]}}